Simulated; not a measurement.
{"formula": "RbCdSbS3", "space_group": "P2_1/m", "property": "Bader charges", "method": {"name": "r²SCAN+rVV10, with Bader's analysis of the density", "program": "our DFT code", "known_error": "In our tests on over 100 crystals, our DFT code's and VASP's mean charges of an element differed by 0.01 e in the median, and by about 0.3 e at most, in perchlorates, where our DFT code's match a calculation with all the electrons."}, "notes": ["Sites are numbered by element in the order of the structure's list, and are given only where an element's atoms differ by 0.05 e or more.", "A Bader charge is not an oxidation state: in a salt it's usually smaller, and in an alloy it also counts how the atoms share the space.", "Our own script averages the atoms' charges, and gives any maximum of the density on a bond between two like atoms of a non-metal or metalloid to those atoms.", "The values leave out spin–orbit coupling.", "The remaining notes are on the crystal's structure and ground state.", "The gap in r²SCAN+rVV10 is typically 20 to 30% too narrow, by our tests."], "values": {"mean_charges_e": {"Rb": 0.83, "Cd": 0.85, "Sb": 1.28, "S": -0.98}, "charges_of_unlike_sites_e": {"S1": -0.98, "S2": -0.95, "S3": -1.02}, "mean_basin_volumes_Å3": {"Rb": 27.6, "Cd": 19.5, "Sb": 23.1, "S": 31.8}}, "structure": {"cell": {"a": 9.066, "b": 4.074, "c": 9.857, "beta": 102.08}, "sites": [["Rb", "2e", 0.1706, 0.25, 0.2165], ["Cd", "2e", 0.1071, 0.25, 0.6052], ["Sb", "2e", 0.647, 0.25, 0.1327], ["S", "2e", 0.154, 0.25, 0.8695], ["S", "2e", 0.5772, 0.25, 0.8805], ["S", "2e", 0.8106, 0.25, 0.5106]], "relaxed_in": "r²SCAN+rVV10", "starting_structure": "a calculated one from the Alexandria database"}, "ground_state": {"method": "r²SCAN+rVV10", "program": "our DFT code", "energy_above_hull_meV_per_atom": 63, "magnetic_order": "none"}, "notes_on_the_results": {"notes": ["The basins leave out 7% of the cell, where the density is under 0.001 electrons per bohr³."]}, "run_times": {"this_property": ["Our DFT code, r²SCAN+rVV10 single point with Bader charges (12 atoms, 120 k-points): 17 s on 16 vCPUs (Intel Xeon)."]}}